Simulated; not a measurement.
{"formula": "MgAs2", "space_group": "I4_122", "property": "point defect", "of": {"defect": "O on As's site"}, "method": {"name": "r²SCAN supercell at one k-point, searched from several starting structures in PBEsol, corrected for its size, and set against HSE06's band edges", "program": "VASP 6.6.1, with our DFT code for the band edges and the permittivity, and pydefect 0.10.1 for the correction"}, "notes": ["Charges from +1 to −1 were calculated, in a supercell of 48 atoms whose images lie 11.2 Å apart. There, at one mean-value k-point, away from Γ, VASP relaxed twelve defect structures with PBEsol, and then, with r²SCAN, the best at each charge that the defect held. A relaxation stops, often at its first step in the second functional, once it is predicted to gain under 4 meV more in the first or 8 meV in the second, and that gain is counted. One that runs out of steps may have up to 50 meV left. The size correction (after Kumagai and Oba) uses a static permittivity of 12.4 to 14.0 by axis.", "O₂ is taken as no richer than at 1000 K and 1 bar, and all else is at 0 K.", "Only the nearest neighbours are listed, so longer bonds may be left out.", "The remaining notes are on the crystal's structure and ground state.", "The gap in r²SCAN is typically 20 to 30% too narrow, by our tests."], "caution": "Some of these results are doubtful; see the notes after them.", "structure": {"cell": {"a": 7.945, "c": 4.602}, "sites": [["Mg", "4a", 0, 0, 0], ["As", "8f", 0.4432, 0.25, 0.125]], "relaxed_in": "r²SCAN", "starting_structure": "a calculated one from the Alexandria database"}, "values": {"host_band_gap_eV": 1.49, "stable_charges": [1, 0, -1], "transition_levels": [{"charges": "+1/0", "above_valence_band_eV": 0.44, "below_conduction_band_eV": 1.05}, {"charges": "0/-1", "above_valence_band_eV": 0.72, "below_conduction_band_eV": 0.77}], "formation_energy_with_fermi_level_at_valence_band_top_eV": {"+1": 3.27, "0": 3.71, "-1": 4.42}, "formation_energy_with_fermi_level_in_mid_gap_eV": 3.68, "growth_for_these_energies": {"favours_the_defect": "most", "chemical_potentials_from_elements_at_0_K_eV": {"O": -4.66, "As": -0.06}, "in_equilibrium_with": ["the phases into which the crystal would decompose, in its place", "solid Mg₃As₂ from the Materials Project", "solid MgAs₄ from the Materials Project", "solid MgO from the Materials Project"]}, "unpaired_electrons": {"+1": 0, "0": 1, "-1": 0}, "capture_of_a_carrier": {"charge_before": 0, "captures": "electron", "zero_phonon_line_eV": 0.77, "relaxation_energy_eV": 0.27, "mean_phonon_energy_meV": 24, "huang_rhys_factor": 11.2, "classical_barrier_to_nonradiative_capture_eV": 0.22, "emission_peak_if_radiative_eV": 0.5, "emission_width_at_300_K_eV": 0.29}}, "ground_state": {"method": "r²SCAN", "program": "our DFT code", "energy_above_hull_meV_per_atom": 46, "magnetic_order": "none"}, "notes_on_the_results": {"notes": ["Aligned by the mean electrostatic potential, HSE06's valence-band top lies 0.24 eV below r²SCAN's, and its conduction-band bottom 0.08 eV above r²SCAN's, whose gap is 1.17 eV with the supercell's settings. Unless it is said below, a deep level stays put while those edges move, so its depth changes by that edge's shift.", "At a charge of +1, it has 2 As at 2.00 Å and 2 Mg at 2.34 to 2.40 Å, where As had 2 As at 2.46 Å and 2 Mg at 2.67 Å, and lies 0.4 Å off the site. At a charge of 0, with one unpaired electron and 49% of the atoms' spin on one As, it has 1 As at 1.90 Å and 2 Mg at 2.00 to 2.03 Å, where As had 2 As at 2.46 Å and 2 Mg at 2.67 Å (of which 1 As is now 3.24 Å away), and lies 0.5 Å off the site, and one Mg atom has moved 1.1 Å towards the defect's site. At a charge of −1, it has 1 As at 1.90 Å and 2 Mg at 1.98 to 2.01 Å, where As had 2 As at 2.46 Å and 2 Mg at 2.67 Å (of which 1 As is now 3.43 Å away), and lies 0.7 Å off the site, and one Mg atom has moved 1.4 Å towards the defect's site.", "These energies put the crystal 46 meV per atom above its competing phases of other formulas, so it is taken as level with them, which narrows the chemical potentials' range or fixes them.", "At a charge of 0 the defect can capture an electron from the conduction-band bottom, which frees 0.77 eV. The atoms then move, by 3.1 amu^½ Å in mass-weighted distance, and give 0.27 eV to phonons, so the emission peaks at 0.50 eV. Of that relaxation, 0.05 eV is the correction for the cell's size, mostly for the ions' polarisation beyond it. The motion and its forces are only those within the cell. By the forces that set off that motion, the phonons' mean energy is 24 meV, and so the Huang–Rhys factor is 11. That makes the band 0.19 eV wide at half its height in the cold, and 0.29 eV at 300 K. The two states' parabolas cross 0.22 eV up, which is the classical barrier to capture without light. Any error in HSE06's gap passes into these energies. Stiff modes rule the phonons' mean energy, so the Huang–Rhys factor is a lower bound. In our tests in GaN, this method's emission peaks were 0.15 to 0.9 eV too low.", "The remaining notes are on the crystal's structure and ground state.", "Only estimates put some other structures of this formula higher, so one may still be lower. They rest on stored DFT results in our DFT code's r²SCAN+rVV10, shifted by a fit to the scale of our DFT code's r²SCAN. Only the shift depends on structures that a learned potential relaxed."], "on_the_method": {"known_error": "Twenty donors' levels were 0.15 eV from measured ones on average, but the seven deeper than 0.1 eV were 0.4 off and the worst 1.4; formation energies were 0.5 eV off for Schottky and Frenkel pairs, nearly all in halides, and a like calculation of neutral oxygen vacancies was 0.8 eV off."}}, "run_times": {"this_property": ["Our DFT code, r²SCAN single point (6 atoms, 81 k-points): 4 s on 4 vCPUs (AMD EPYC 9R45).", "Our DFT code, HSE06 single point with band energies (6 atoms, 6×6×6 k-mesh, bands at 2 k-points): 69 s on 16 vCPUs (Intel Xeon).", "Our DFT code, r²SCAN single point with band energies (6 atoms, 192 k-points, bands at 4 k-points): 9 s on 4 vCPUs (Intel Xeon 6975P-C).", "Our DFT code, r²SCAN DFPT Γ-point phonons, permittivity and Born charges with their ground state (6 atoms, 160 k-points, 640-point k-mesh for the density and further k-points of its own for the field's response): 35 s on 16 vCPUs (AMD EPYC).", "pydefect, finite-size charge corrections, 13 runs: 1 to 3 s each on 4 vCPUs (AMD EPYC), summing to 26 s.", "Its runs, timed or not, include those on the perfect crystal, and any on an element, but not those behind its hull of competing phases."]}}